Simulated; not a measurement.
{"formula": "Cs4IrH6", "space_group": "R-3c", "property": "band gap", "method": {"name": "HSE06, without phonons or spin–orbit coupling, but for the values that name the coupling", "program": "dft", "known_error": "In our tests HSE06 closed several narrow gaps, of up to 0.3 eV, and an optical one of 0.75 eV. A zero can also be false where the real crystal has a lower symmetry."}, "structure": {"cell": {"a": 11.852, "c": 14.909}, "sites": [["Cs", "6a", 0, 0, 0.25], ["Cs", "18e", 0.433, 0, 0.25], ["Ir", "6b", 0, 0, 0], ["H", "36f", 0.0373, 0.1305, 0.4346]], "relaxed_in": "r²SCAN+rVV10", "starting_structure": "a calculated one from the Alexandria database"}, "values": {"band_gap_eV": 0.0, "band_gap_with_spin_orbit_eV": 0.0}, "ground_state": {"method": "r²SCAN+rVV10", "program": "dft", "energy_above_hull_meV_per_atom": 60, "band_gap_eV": 0.0, "band_gap_with_spin_orbit_eV": 0.0, "magnetic_order": "none"}, "notes_on_the_results": {"notes": ["When HSE06 is made self-consistent with spin–orbit coupling, there is still no gap.", "The remaining notes are on the crystal's structure and ground state.", "The ground state's Fermi level lies about 1.1 eV above a gap of about 1.0 eV, with 2 electrons between them for every 22 atoms."]}, "run_times": {"this_property": ["HSE06 single point with band energies (22 atoms, 32 k-points, bands at 2 k-points): 24 s on 32 vCPUs (AMD EPYC).", "HSE06 single point (22 atoms, 32 k-points): 10 s on 32 vCPUs (AMD EPYC).", "r²SCAN+SOC single point with band energies (22 atoms, 54 k-points, with a search for the band edges over many further k-points): 26 s on 16 vCPUs (Intel Xeon).", "HSE06+SOC single point (22 atoms, 32 k-points): 2.4 min on 32 vCPUs (Intel Xeon).", "r²SCAN single point (22 atoms, 3×3×3 k-mesh): 6 s on 4 vCPUs (AMD EPYC).", "r²SCAN single point (22 atoms, 175 k-points): 12 s on 16 vCPUs (Intel Xeon).", "r²SCAN single point with band energies (22 atoms, 108 k-points, bands at 69 k-points): 29 s on 16 vCPUs (Intel Xeon).", "Together these used 1.9 vCPU-hours."]}}